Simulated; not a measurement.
{"material": "amorphous Si₂₂Zr₁₈Zn₆Te₅₄ oxide", "family": "optical oxide films and glasses", "design": {"base": "Te", "second": "Si", "second_percent": 22, "third": "Zr", "third_percent": 18, "fourth": "Zn", "fourth_percent": 6}, "nominal_atomic_percent": {"O": 65.99, "Si": 7.48, "Te": 18.37, "Zn": 2.04, "Zr": 6.12}, "method": "One cell of this glass, which learned potentials quenched from the melt and DFT then relaxed. One cell's values scatter about the glass's. Springs kept the hot anions from pairing. So fast a quench leaves more disorder than a real glass has, and the composition may really crystallise or unmix. VASP then calculated the cells in r²SCAN+rVV10 at one k-point, without spin. A cell counts as relaxed if no force is over 0.15 eV/Å. A learned potential proposes how the ions follow a strain or a field, and directions in which it slides are pinned. That can leave one cell's modulus a fifth too high. The moduli are Voigt's averages, an upper bound. Neighbours are counted within 1.32 times the cation's usual distance to its three nearest anions, and their means are over the cations. The mean bond length averages each kind of bond's median. The formation energy is from the elements' crystals and molecules, whose runs had their own cutoff and k-meshes, with no correction. The electrons' responses are plain r²SCAN's. The spectrum is of independent electrons on a finer mesh, with the empty bands raised by HSE06's shift. Tauc's line is fitted where α is 30,000 to 200,000 per cm, and no gap is given where it ends well below the cells' lowest transitions. The index is at 633 nm, from ε∞ in a finite field, with that spectrum's dispersion.", "check_against_measurements": {"summary": "Against measurements on dense films and bulk glasses of oxides and oxynitrides, this method's mean error, and its root-mean-square error in a change, were: density 1% low and 5% (45 cases); Young's modulus 18% low and 21% (29 cases); index 1% high and 3% (34 cases); dielectric constant κ 3% low and 37% (76 cases); Tauc gap 13% low and 23% (31 cases, and 1 with no value). Over amorphous materials of all sorts, they were 1% high and 2% for 50 bond lengths, and 1% high and 13% for 53 coordination numbers. No formation energy or thermal conductivity was compared.", "properties": {"density": {"bar": "met", "least_change_taken_as_resolved": "12%"}, "Young's modulus": {"bar": "missed, with an error in a change of 21% (23% among films), against a bar of 11% and 64% for predicting no change", "least_change_taken_as_resolved": "26%"}, "refractive index": {"bar": "missed, with an error in a change of 4.1% among films, against a bar of 3.5% and 19% for predicting no change", "least_change_taken_as_resolved": "7%"}, "dielectric constant κ": {"bar": "missed, with an error in a change of 37% (45% among films), against a bar of 15% and 90% for predicting no change", "least_change_taken_as_resolved": "57%"}, "Tauc gap": {"bar": "missed, with an error in a change of 23%, against a bar of 9% and 39% for predicting no change", "least_change_taken_as_resolved": "26%"}, "mean bond length": {"bar": "missed, with an error in a change of 2.7% among films, against a bar of 2% and 22% for predicting no change", "least_change_taken_as_resolved": "4%"}, "mean coordination number": {"bar": "missed, with an error in a change of 13% (15% among films), against a bar of 10% and 69% for predicting no change", "least_change_taken_as_resolved": "17%"}}}, "atoms_in_the_cell": {"O": 64, "Si": 7, "Te": 18, "Zn": 2, "Zr": 6}, "density_g_per_cm3": 4.913, "youngs_modulus_gpa": 56.973, "mean_coordination": 4.485, "mean_bond_length_angstrom": 1.93, "formation_energy_ev_per_atom": -1.99, "static_dielectric_constant": 18.171, "refractive_index": 2.014, "tauc_gap_ev": 3.742, "bulk_modulus_gpa": 39.717, "shear_modulus_gpa": 22.592, "electronic_dielectric_constant": 3.873, "hse06_gap_between_levels_at_gamma_ev": 4.089, "failures": [], "structure_from_the_learned_potential": {"cubic_cell_side_angstrom": 11.195, "positions_angstrom": {"O": [[4.195, 0.702, 0.318], [8.832, 4.319, 3.682], [10.351, 3.675, 1.574], [3.702, 6.683, 2.599], [0.44, 9.042, 2.476], [1.885, 7.814, 4.366], [11.154, 10.824, 4.147], [2.54, 10.966, 4.966], [7.797, 3.261, 1.508], [9.793, 5.808, 9.796], [8.303, 7.958, 10.316], [10.909, 8.293, 10.836], [3.357, 11.093, 7.89], [0.498, 3.185, 10.688], [2.548, 8.402, 7.064], [10.639, 9.062, 6.179], [4.169, 9.369, 10.346], [8.576, 7.609, 4.255], [0.399, 5.978, 0.699], [9.237, 1.746, 3.161], [3.785, 6.229, 5.225], [10.832, 6.679, 4.343], [2.748, 6.958, 9.353], [9.967, 3.463, 8.538], [2.653, 4.887, 11.076], [5.997, 7.121, 3.301], [0.727, 2.145, 4.691], [7.662, 2.02, 6.34], [5.773, 4.937, 1.979], [3.231, 2.183, 3.911], [2.743, 3.956, 5.848], [7.228, 5.497, 5.816], [4.115, 9.402, 1.964], [11.048, 0.276, 1.328], [9.351, 6.665, 7.033], [7.545, 2.41, 9.467], [7.305, 10.754, 9.688], [1.14, 0.693, 9.932], [1.881, 10.147, 0.484], [0.486, 7.196, 8.126], [1.47, 4.699, 8.692], [5.646, 9.902, 7.634], [9.648, 1.354, 10.205], [5.46, 1.281, 8.41], [4.107, 4.726, 8.875], [5.706, 3.437, 11.084], [1.533, 9.43, 9.262], [6.616, 4.476, 8.261], [5.173, 7.205, 0.589], [10.603, 4.675, 6.091], [8.077, 9.268, 6.997], [0.552, 0.473, 6.737], [3.148, 2.215, 9.525], [9.974, 10.472, 8.894], [5.089, 0.63, 5.89], [1.723, 4.981, 3.67], [6.706, 11.123, 1.66], [5.414, 2.361, 2.273], [6.052, 8.354, 5.521], [8.88, 9.955, 3.558], [9.038, 10.253, 0.474], [7.77, 8.253, 1.741], [6.461, 7.351, 7.926], [5.317, 3.419, 5.429]], "Si": [[5.254, 6.448, 2.025], [2.77, 5.33, 9.518], [6.526, 8.714, 7.0], [9.119, 3.238, 2.532], [1.864, 8.035, 8.468], [4.914, 0.121, 7.451], [6.187, 3.478, 1.398]], "Te": [[3.476, 8.302, 0.533], [10.544, 0.985, 5.329], [4.927, 0.415, 2.022], [7.364, 9.361, 0.07], [1.084, 4.295, 1.057], [1.314, 6.055, 5.164], [1.324, 2.451, 9.075], [5.845, 5.701, 7.065], [6.401, 1.875, 5.063], [2.442, 1.56, 5.57], [3.847, 7.837, 4.241], [7.201, 8.773, 3.537], [3.695, 4.115, 4.252], [8.484, 0.605, 8.723], [9.748, 6.908, 0.141], [9.702, 8.439, 7.745], [1.288, 10.724, 2.308], [9.123, 3.234, 10.223]], "Zn": [[9.067, 0.139, 2.124], [1.862, 10.085, 6.604]], "Zr": [[10.441, 8.767, 4.153], [11.018, 10.319, 10.65], [10.743, 5.334, 7.994], [3.049, 11.053, 9.974], [9.075, 5.661, 5.108], [5.375, 3.133, 9.209]]}}, "structure_relaxed_by_dft": {"cubic_cell_side_angstrom": 11.234, "positions_angstrom": {"O": [[4.208, 0.678, 0.33], [8.856, 4.34, 3.692], [10.364, 3.704, 1.562], [3.738, 6.674, 2.602], [0.446, 9.052, 2.49], [1.923, 7.778, 4.348], [11.195, 10.852, 4.164], [2.556, 11.022, 5.006], [7.814, 3.267, 1.516], [9.783, 5.87, 9.8], [8.343, 8.023, 10.354], [10.943, 8.302, 10.863], [3.391, 11.099, 7.941], [0.513, 3.156, 10.747], [2.572, 8.413, 7.084], [10.684, 9.065, 6.171], [4.179, 9.376, 10.39], [8.6, 7.642, 4.232], [0.355, 5.955, 0.628], [9.262, 1.762, 3.16], [3.879, 6.214, 5.217], [10.858, 6.712, 4.359], [2.743, 6.958, 9.375], [9.969, 3.499, 8.571], [2.632, 4.885, 11.105], [6.049, 7.149, 3.287], [0.735, 2.125, 4.742], [7.646, 2.055, 6.412], [5.806, 4.939, 1.988], [3.256, 2.193, 3.965], [2.743, 3.957, 5.868], [7.243, 5.535, 5.883], [4.097, 9.385, 1.969], [11.109, 0.24, 1.352], [9.378, 6.727, 7.05], [7.56, 2.448, 9.468], [7.354, 10.817, 9.725], [1.143, 0.666, 9.989], [1.881, 10.145, 0.494], [0.487, 7.219, 8.124], [1.434, 4.705, 8.723], [5.729, 9.987, 7.621], [9.647, 1.417, 10.254], [5.464, 1.307, 8.461], [4.079, 4.707, 8.893], [5.722, 3.453, 11.118], [1.545, 9.44, 9.296], [6.629, 4.57, 8.339], [5.197, 7.213, 0.585], [10.618, 4.733, 6.104], [8.158, 9.326, 7.016], [0.538, 0.438, 6.773], [3.134, 2.191, 9.58], [10.011, 10.541, 8.976], [5.082, 0.705, 5.939], [1.712, 4.992, 3.687], [6.722, 11.17, 1.638], [5.414, 2.354, 2.255], [6.138, 8.38, 5.535], [8.889, 10.001, 3.576], [9.075, 10.3, 0.475], [7.804, 8.321, 1.738], [6.535, 7.426, 7.961], [5.337, 3.46, 5.461]], "Si": [[5.293, 6.454, 2.027], [2.744, 5.326, 9.541], [6.602, 8.777, 7.009], [9.146, 3.253, 2.532], [1.872, 8.046, 8.485], [4.941, 0.144, 7.491], [6.205, 3.48, 1.396]], "Te": [[3.506, 8.293, 0.532], [10.607, 0.955, 5.364], [4.961, 0.422, 2.026], [7.407, 9.418, 0.067], [1.064, 4.301, 1.037], [1.269, 6.058, 5.158], [1.315, 2.412, 9.147], [5.878, 5.791, 7.136], [6.412, 1.915, 5.113], [2.463, 1.574, 5.604], [3.857, 7.811, 4.238], [7.216, 8.806, 3.527], [3.707, 4.137, 4.296], [8.542, 0.611, 8.764], [9.764, 6.939, 0.113], [9.766, 8.473, 7.737], [1.315, 10.713, 2.303], [9.098, 3.277, 10.233]], "Zn": [[9.126, 0.147, 2.139], [1.914, 10.118, 6.635]], "Zr": [[10.455, 8.812, 4.142], [11.055, 10.325, 10.708], [10.769, 5.355, 8.028], [3.065, 11.062, 10.024], [9.067, 5.694, 5.113], [5.391, 3.168, 9.239]]}}, "run_times": ["melt and quench on the learned potential PET-MAD-S 1.6 (with VASP's single points, to correct its pressure), 6 runs (97 to 100 atoms): 4,126 to 6,686 s each on 4 vCPUs (AMD EPYC, Intel Xeon).", "r²SCAN+rVV10 relaxation in VASP, 6 runs (97 to 100 atoms): 839 to 2,145 s each on 16 vCPUs (AMD EPYC).", "r²SCAN response to a field in VASP, 4 runs (97 to 100 atoms): 1,372 to 2,965 s each on 16 vCPUs (AMD EPYC, Intel Xeon).", "r²SCAN+rVV10 force constants in VASP, 4 runs (97 to 100 atoms): 1,078 to 1,229 s each on 16 vCPUs (AMD EPYC, Intel Xeon).", "r²SCAN+rVV10 elastic constants in VASP, 5 runs (97 to 100 atoms): 2,184 to 2,516 s each on 16 vCPUs (AMD EPYC, Intel Xeon).", "HSE06 levels in VASP, 4 runs (97 to 100 atoms): 234 to 258 s each on 16 vCPUs (AMD EPYC).", "r²SCAN optical spectrum in VASP, 4 runs (97 to 100 atoms): 710 to 913 s each on 16 vCPUs (AMD EPYC, Intel Xeon).", "r²SCAN+rVV10 elastic constants in VASP, with no result: 1,677 s on 16 vCPUs (AMD EPYC)."]}